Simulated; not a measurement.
{"material": "amorphous SiO₂/largely crystalline HfO₂ with an oxide layer of 75% Ba and 25% Pb", "family": "dipole layers between amorphous silica and largely crystalline hafnia", "design": {"dopant": "Pb", "codopant": "Ba", "share": 75}, "added_cations_1e14_per_cm2": {"Ba": 5.44, "Pb": 1.81}, "method": "Learned potentials made this structure. NEP89 quenched the two films, and PET-MAD relaxed them, and then, with every mass set to 25 u, melted the middle of the stack at 5000 K, held it at 3200 K for 4.5 ps, cooled it to 1400 K in 9 ps and then to 100 K, and relaxed it. r²SCAN at 500 eV (PAW, Γ point, dipole correction) then relaxed it for up to 12 steps, towards 0.12 eV/Å. Atoms tagged 0 stayed where the potentials put them, and those tagged 2 moved as one body. The undoped stacks' and crystalline oxides' values were calculated beforehand in the DFT code, with the same PAW files. A threshold shift is the vacuum step of a blank, which is the same stack with a layer of HfO₂, less this stack's.", "check_against_measurements": "This method missed its check: for six elements, differences between mean shifts were 0.32 V off, where 0.25 was allowed and predicting no change gives 0.44. That supports a large change's direction, and not its size. The other quantities are unchecked. No measured shift was compared for Ba. No measured shift was compared for Pb.", "limits": "There is no silicon channel, gate metal or fixed charge, and the layer was put at the interface by hand. The potentials have no explicit long-range electrostatics. PET-MAD's energies favour large dipoles more than r²SCAN's do, so it probably exaggerates differences between layers. The slab's free faces can set its gap. The melt's height is fixed by an assumed volume for each oxide, which the added thickness mostly repeats.", "note": "This is one small glass. Its step scatters from glass to glass by 0.6 to 1.2 V, depending on the layer, so only the mean of many is a prediction. A state's shares are as the DFT code divides it among the atoms, and another division would give other shares.", "zero_of_the_shifts": "The blank only adds HfO₂ to HfO₂, which should shift nothing, yet its vacuum step lies 0.26 ± 0.05 V from that of the stack with no layer, for an unknown cause. So the zero of these shifts is unsure by about that much, and those from the blank were mostly more negative than the measured ones.", "threshold_shift_of_all_cells_V": {"mean": -1.368, "standard_error": 0.085, "cells": 128, "mean_from_the_stack_with_no_layer": -1.103}, "r2SCAN": {"vacuum_step_hafnia_less_silica_eV": 0.459, "slab_gap_eV": 3.617, "highest_filled_state_shares": {"O": 0.94, "Si": 0.0, "Hf": 0.04, "Pb": 0.01, "Ba": 0.01}, "lowest_empty_state_shares": {"O": 0.59, "Si": 0.14, "Hf": 0.03, "Pb": 0.17, "Ba": 0.06}, "threshold_shift_V": -2.081, "largest_force_left_eV_per_angstrom": 0.068, "dopants": {"Ba": {"effective_coordination_number": 5.29, "oxygen_bond_angstrom": 2.692, "share_of_its_oxygens_on_Si": 0.44, "share_of_its_oxygens_on_Hf": 0.56}, "Pb": {"effective_coordination_number": 2.76, "oxygen_bond_angstrom": 2.276, "share_of_its_oxygens_on_Si": 0.6, "share_of_its_oxygens_on_Hf": 0.4}}, "Si_O_Si_bridges": 44, "oxygens_on_one_Si": 8, "O_O_bonds": 0}, "structure_from_the_learned_potentials": {"cell_angstrom": [10.5, 10.5, 30.0], "elements": "O Si O Si O O O Si Si Si Si O O O O O O O Si O O O O O O O O Si Si O O O Si Si Si Si O O O O O Si O Si Si O O Si O O O Si Si Si O O Si O O O O O O O O O O Si Si O O Si O O O O Hf O Hf O Hf O O O O O O O Hf O O O O Hf O Hf Hf Hf Hf Hf O O O O O O O O Hf Hf O O O O O O O O Hf Hf O O Hf O Hf O O Hf O Hf O Hf O O Hf O Hf O Hf Hf O Hf O O Pb Ba O O Ba O O Pb O O O Ba O Ba Ba Ba", "tags": "1110001101110111100011001101110100101100111100011110000000010000010000011221121111111212211212212211222212111121112221121222222221121121221211221111111111111111", "positions_angstrom": [[9.626, 5.175, 13.936], [1.803, 2.658, 14.868], [6.252, 2.912, 9.708], [8.991, 2.382, 6.535], [5.299, 9.043, 7.434], [9.316, 6.219, 5.449], [2.301, 1.398, 13.947], [7.382, 0.251, 11.766], [4.609, 7.704, 8.017], [2.985, 7.652, 11.823], [5.862, 4.412, 10.229], [2.902, 1.754, 10.875], [9.418, 9.768, 7.796], [8.63, 10.24, 12.648], [7.108, 5.389, 9.93], [2.38, 7.504, 10.259], [4.444, 5.028, 9.679], [3.86, 3.095, 8.322], [1.38, 1.75, 6.894], [6.755, 5.609, 5.441], [3.634, 6.327, 12.464], [5.006, 7.791, 9.596], [10.026, 8.776, 5.448], [5.055, 3.831, 6.182], [5.634, 5.736, 14.217], [8.066, 1.204, 10.524], [8.08, 2.36, 7.889], [5.55, 8.323, 11.028], [0.495, 4.877, 10.641], [4.174, 8.78, 11.805], [10.437, 7.407, 7.646], [5.586, 4.511, 11.841], [5.292, 5.45, 6.115], [2.692, 6.386, 6.466], [2.635, 0.861, 9.594], [8.342, 5.941, 9.075], [6.128, 7.086, 11.954], [9.766, 5.496, 9.783], [0.071, 2.704, 6.807], [8.96, 0.892, 5.83], [1.829, 4.411, 9.848], [0.337, 4.677, 13.058], [0.82, 5.856, 11.946], [1.296, 8.676, 10.591], [9.948, 10.167, 6.298], [8.339, 5.241, 7.634], [8.464, 3.611, 5.616], [7.289, 1.718, 9.179], [1.592, 8.538, 12.234], [1.617, 10.165, 10.114], [2.987, 2.993, 15.919], [4.161, 2.634, 6.8], [5.199, 0.071, 7.949], [8.218, 5.172, 6.015], [0.951, 0.298, 6.296], [2.693, 2.35, 6.128], [10.4, 7.28, 6.016], [2.547, 5.174, 7.559], [3.906, 0.121, 8.927], [10.272, 8.468, 10.122], [8.208, 7.57, 8.915], [5.4, 6.366, 7.482], [3.919, 6.022, 5.432], [6.625, 0.3, 8.656], [1.715, 1.569, 8.457], [5.281, 0.952, 18.938], [4.995, 1.237, 6.823], [9.597, 8.398, 8.646], [3.162, 4.442, 8.887], [3.12, 7.67, 7.36], [1.366, 6.71, 5.614], [5.245, 5.893, 12.719], [5.377, 4.694, 18.878], [1.802, 9.754, 24.564], [1.804, 6.256, 24.568], [7.69, 6.155, 17.303], [3.909, 4.567, 20.338], [1.801, 2.753, 24.565], [1.48, 9.664, 19.263], [0.153, 6.336, 20.849], [3.904, 1.015, 20.408], [0.165, 9.715, 20.93], [2.825, 9.727, 20.772], [5.365, 6.268, 20.909], [2.918, 2.775, 20.346], [4.208, 4.506, 22.555], [10.49, 8.11, 18.861], [9.457, 4.511, 22.554], [2.953, 8.004, 24.14], [5.451, 7.959, 18.964], [6.712, 9.983, 17.176], [9.461, 8.004, 22.555], [10.449, 0.494, 18.703], [2.95, 1.004, 24.137], [6.728, 1.006, 22.751], [3.986, 7.956, 20.42], [0.367, 9.754, 23.035], [5.618, 6.255, 23.039], [6.708, 6.296, 19.189], [9.242, 8.055, 20.503], [9.454, 1.01, 22.552], [1.482, 4.506, 22.75], [9.494, 9.758, 24.503], [9.492, 2.758, 24.504], [8.117, 6.318, 20.618], [9.495, 6.256, 24.51], [9.062, 8.701, 15.712], [2.803, 6.268, 20.641], [1.364, 6.264, 18.964], [9.396, 4.605, 20.446], [6.732, 4.507, 22.749], [2.584, 8.018, 18.777], [10.199, 2.716, 20.834], [5.353, 9.741, 20.885], [4.204, 1.005, 22.554], [7.055, 6.255, 24.568], [4.245, 9.756, 24.512], [8.106, 9.762, 20.713], [6.418, 2.768, 18.949], [8.199, 1.006, 24.136], [6.207, 2.807, 16.983], [4.245, 6.253, 24.508], [8.204, 8.005, 24.139], [1.487, 8.005, 22.749], [2.95, 4.503, 24.139], [7.051, 2.758, 24.566], [6.735, 8.004, 22.75], [5.614, 2.757, 23.038], [7.053, 9.754, 24.565], [6.634, 9.798, 19.225], [2.773, 4.923, 18.513], [5.615, 9.754, 23.04], [7.877, 4.117, 19.269], [0.276, 6.368, 17.01], [0.365, 2.756, 23.036], [0.022, 4.689, 18.867], [8.202, 4.506, 24.138], [1.479, 1.005, 22.748], [9.392, 0.874, 20.368], [0.367, 6.256, 23.039], [5.428, 2.777, 20.847], [9.214, 7.495, 17.267], [4.21, 8.011, 22.558], [4.241, 2.755, 24.507], [8.462, 0.295, 16.295], [4.547, 4.943, 16.42], [1.586, 3.953, 13.785], [7.972, 8.144, 18.851], [8.663, 7.649, 13.354], [6.718, 9.407, 11.021], [0.363, 2.445, 15.556], [4.269, 2.182, 12.635], [10.463, 3.684, 11.686], [6.201, 1.002, 12.534], [7.824, 1.276, 19.181], [4.512, 0.784, 16.517], [2.75, 0.553, 18.585], [8.97, 4.11, 16.371], [0.372, 1.096, 12.283], [1.41, 2.691, 18.16]]}, "structure_after_r2SCAN": {"cell_angstrom": [10.5, 10.5, 30.0], "elements": "O Si O Si O O O Si Si Si Si O O O O O O O Si O O O O O O O O Si Si O O O Si Si Si Si O O O O O Si O Si Si O O Si O O O Si Si Si O O Si O O O O O O O O O O Si Si O O Si O O O O Hf O Hf O Hf O O O O O O O Hf O O O O Hf O Hf Hf Hf Hf Hf O O O O O O O O Hf Hf O O O O O O O O Hf Hf O O Hf O Hf O O Hf O Hf O Hf O O Hf O Hf O Hf Hf O Hf O O Pb Ba O O Ba O O Pb O O O Ba O Ba Ba Ba", "tags": "1110001101110111100011001101110100101100111100011110000000010000010000011221121111111212211212212211222212111121112221121222222221121121221211221111111111111111", "positions_angstrom": [[9.652, 5.228, 13.894], [1.83, 2.65, 14.734], [6.247, 2.914, 9.695], [8.991, 2.382, 6.535], [5.299, 9.043, 7.434], [9.316, 6.219, 5.449], [2.327, 1.428, 13.76], [7.357, 0.23, 11.742], [4.609, 7.704, 8.017], [3.004, 7.673, 11.823], [5.863, 4.412, 10.226], [2.957, 1.827, 10.824], [9.418, 9.768, 7.796], [8.578, 10.175, 12.621], [7.102, 5.384, 9.905], [2.399, 7.544, 10.255], [4.443, 5.027, 9.676], [3.86, 3.095, 8.322], [1.38, 1.75, 6.894], [6.755, 5.609, 5.441], [3.674, 6.356, 12.468], [4.982, 7.784, 9.585], [10.026, 8.776, 5.448], [5.055, 3.831, 6.182], [5.776, 5.862, 14.161], [8.064, 1.211, 10.524], [8.08, 2.36, 7.889], [5.546, 8.347, 10.992], [0.499, 4.877, 10.633], [4.194, 8.801, 11.8], [10.437, 7.407, 7.646], [5.61, 4.536, 11.835], [5.292, 5.45, 6.115], [2.692, 6.386, 6.466], [2.643, 0.879, 9.607], [8.342, 5.941, 9.075], [6.146, 7.103, 11.87], [9.764, 5.495, 9.772], [0.071, 2.704, 6.807], [8.96, 0.892, 5.83], [1.815, 4.4, 9.814], [0.377, 4.728, 13.042], [0.876, 5.868, 11.898], [1.306, 8.702, 10.616], [9.948, 10.167, 6.298], [8.339, 5.241, 7.634], [8.464, 3.611, 5.616], [7.285, 1.719, 9.184], [1.623, 8.544, 12.249], [1.631, 10.202, 10.168], [3.001, 2.911, 15.807], [4.161, 2.634, 6.8], [5.199, 0.071, 7.949], [8.218, 5.172, 6.015], [0.951, 0.298, 6.296], [2.693, 2.35, 6.128], [10.4, 7.28, 6.016], [2.547, 5.174, 7.559], [3.906, 0.121, 8.927], [10.298, 8.487, 10.099], [8.208, 7.57, 8.915], [5.4, 6.366, 7.482], [3.919, 6.022, 5.432], [6.625, 0.3, 8.656], [1.715, 1.569, 8.457], [5.307, 0.908, 18.778], [4.995, 1.237, 6.823], [9.597, 8.398, 8.646], [3.162, 4.442, 8.887], [3.12, 7.67, 7.36], [1.366, 6.71, 5.614], [5.291, 5.935, 12.683], [5.398, 4.649, 18.711], [1.808, 9.708, 24.4], [1.809, 6.21, 24.404], [7.72, 6.135, 17.105], [3.935, 4.514, 20.185], [1.807, 2.708, 24.4], [1.509, 9.606, 19.095], [0.175, 6.278, 20.683], [3.92, 0.957, 20.249], [0.18, 9.683, 20.754], [2.827, 9.676, 20.611], [5.389, 6.224, 20.731], [2.935, 2.721, 20.169], [4.214, 4.461, 22.39], [10.525, 8.047, 18.723], [9.463, 4.466, 22.389], [2.959, 7.959, 23.976], [5.468, 7.915, 18.795], [6.807, 9.972, 17.048], [9.467, 7.958, 22.391], [10.413, 0.396, 18.49], [2.956, 0.959, 23.973], [6.734, 0.961, 22.587], [4.006, 7.91, 20.262], [0.373, 9.708, 22.871], [5.624, 6.21, 22.875], [6.738, 6.248, 19.037], [9.264, 8.004, 20.357], [9.46, 0.965, 22.388], [1.488, 4.461, 22.586], [9.5, 9.712, 24.339], [9.498, 2.713, 24.34], [8.142, 6.262, 20.458], [9.501, 6.21, 24.346], [9.175, 8.748, 15.676], [2.822, 6.218, 20.479], [1.393, 6.208, 18.822], [9.42, 4.556, 20.283], [6.738, 4.462, 22.584], [2.609, 7.967, 18.612], [10.224, 2.664, 20.642], [5.355, 9.695, 20.713], [4.21, 0.96, 22.39], [7.06, 6.21, 24.403], [4.25, 9.711, 24.348], [8.12, 9.721, 20.548], [6.425, 2.73, 18.796], [8.205, 0.961, 23.972], [6.211, 2.777, 16.826], [4.25, 6.208, 24.344], [8.21, 7.959, 23.974], [1.493, 7.96, 22.584], [2.956, 4.458, 23.974], [7.057, 2.712, 24.401], [6.74, 7.959, 22.586], [5.62, 2.711, 22.874], [7.059, 9.709, 24.401], [6.655, 9.74, 19.079], [2.792, 4.863, 18.354], [5.621, 9.709, 22.875], [7.897, 4.079, 19.099], [0.328, 6.345, 16.828], [0.371, 2.711, 22.871], [0.024, 4.654, 18.68], [8.208, 4.461, 23.974], [1.485, 0.96, 22.584], [9.407, 0.824, 20.22], [0.373, 6.211, 22.874], [5.435, 2.744, 20.673], [9.274, 7.454, 17.145], [4.215, 7.966, 22.393], [4.247, 2.71, 24.343], [8.677, 0.338, 16.432], [4.558, 4.893, 16.298], [1.653, 4.026, 13.748], [7.991, 8.076, 18.716], [8.429, 7.597, 13.536], [6.698, 9.432, 10.932], [0.358, 2.378, 15.314], [4.256, 2.208, 12.613], [10.466, 3.706, 11.687], [6.17, 0.974, 12.498], [7.856, 1.261, 19.029], [4.614, 0.719, 16.355], [2.767, 0.496, 18.414], [8.977, 4.073, 16.319], [0.223, 1.093, 12.367], [1.431, 2.635, 18.039]]}, "run_times": ["melt and quench of 2 cells with the learned potential PET-MAD, 64 runs (160 atoms): 2,989 to 5,808 s each on 4 vCPUs (AMD EPYC, Intel Xeon).", "r²SCAN relaxation, 128 runs (160 atoms): 133 to 1,210 s each on 16 vCPUs (AMD EPYC, Intel Xeon).", "HSE06 single point, 4 runs (160 atoms): 426 to 1,100 s each on 16 vCPUs (AMD EPYC, Intel Xeon)."]}